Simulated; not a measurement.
{"formula": "NiPd7Pt4", "space_group": "P-3m1", "property": "band gap", "method": {"name": "HSE06, without phonons or spin–orbit coupling", "program": "dft", "known_error": "In our tests HSE06 closed several narrow gaps, of up to 0.3 eV, and an optical one of 0.75 eV. A zero can also be false where the real crystal has a lower symmetry."}, "notes": ["The remaining notes are on the crystal's structure and ground state.", "r²SCAN can give a metal moments that are too large, or that the real one lacks, and can choose the wrong order."], "caution": "The crystal's structure or ground state is in some doubt; see the notes after the results.", "structure": {"cell": {"a": 2.75, "c": 27.067}, "sites": [["Ni", "1a", 0, 0, 0], ["Pd", "1b", 0, 0, 0.5], ["Pd", "2c", 0, 0, 0.2468], ["Pd", "2d", "1/3", "2/3", 0.0747], ["Pd", "2d", "1/3", "2/3", 0.3303], ["Pt", "2d", "1/3", "2/3", 0.5848], ["Pt", "2d", "1/3", "2/3", 0.8388]], "relaxed_in": "r²SCAN", "starting_structure": "a calculated one from the Alexandria database"}, "values": {"band_gap_eV": 0.0}, "ground_state": {"method": "r²SCAN", "program": "dft", "energy_above_hull_meV_per_atom": 30, "band_gap_eV": 0.0, "band_gap_with_spin_orbit_eV": 0.0, "magnetic_order": "ferrimagnetic", "kind_of_order_is_decided_in_this_method": false}, "notes_on_the_results": {"notes": ["Neither spin has a gap at the Fermi level in HSE06.", "The remaining notes are on the crystal's structure and ground state.", "The magnetic order is undecided, since the lowest states are too close to rank with confidence."]}, "run_times": {"this_property": ["HSE06 single point with band energies (12 atoms, 100 k-points, bands at 6 k-points, spin-polarised): 77 s on 16 vCPUs (Intel Xeon).", "HSE06 single point (12 atoms, 100 k-points, spin-polarised): 26 s on 16 vCPUs (AMD EPYC).", "Together these used 27 vCPU-minutes."]}}